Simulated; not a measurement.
{"formula": "C5H6OS2", "space_group": "P2_1/c", "property": "refractive index and optical absorption", "method": {"name": "r²SCAN+rVV10 by independent particles, moved to HSE06's gap, without excitons, local fields, phonons or spin–orbit coupling", "program": "dft", "known_error": "In our tests on three crystals of molecules or rare-gas atoms the refractive index was 6 to 9% too high, partly because their relaxed cells are denser than the measured ones."}, "notes": ["Local fields, which are strong in a molecule or a molecular ion, would lower the index most along its bonds, and can halve the birefringence, though they hardly changed a carbonate's.", "The onsets rest on HSE06's gap, which is too narrow in such crystals, and leave out excitons, which lower a real edge and so take back much of that error, or reverse it. In our two tests, that gap lay 0.3 and 0.4 eV above the measured edge of absorption.", "Coordinates of k are in the reciprocal axes of the conventional cell.", "The remaining notes are on the crystal's structure and ground state.", "In a crystal of molecules, the gap in r²SCAN+rVV10 was typically 35 to 45% narrower than by G₀W₀ in our tests."], "structure": {"cell": {"a": 3.802, "b": 12.034, "c": 13.242, "beta": 89.87}, "sites": [["C", "4e", 0.0324, 0.1059, 0.0754], ["C", "4e", 0.0862, 0.1848, 0.5988], ["C", "4e", 0.0606, 0.648, 1.0002], ["C", "4e", 0.1268, 0.2095, 0.1307], ["C", "4e", 0.3778, 0.1671, 0.7794], ["H", "4e", 0.1009, 0.6246, 0.4952], ["H", "4e", 0.143, 0.1108, 0.4521], ["H", "4e", 0.139, 0.5529, 0.3788], ["H", "4e", 0.1756, 0.7173, 0.0414], ["H", "4e", 0.2672, 0.0572, 0.0581], ["H", "4e", 0.2646, 0.5851, 0.989], ["O", "4e", 0.4902, 0.6339, 0.6429], ["S", "4e", 0.2264, 0.0802, 0.6808], ["S", "4e", 0.3088, 0.1913, 0.2502]], "relaxed_in": "r²SCAN+rVV10", "starting_structure": "a measured one from the Crystallography Open Database"}, "values": {"refractive_index_at_long_wavelengths": 1.85, "electronic_permittivity": 3.42, "refractive_index_at_589_nm": 1.9, "refractive_index_at_589_nm_by_polarisation": {"at 26° from a": 1.61, "at 26° from c": 2.01, "along b": 2.04}, "birefringence_at_long_wavelengths": 0.38, "birefringence_at_589_nm": 0.425, "abbe_number": 24, "onset_of_direct_absorption_at_1_per_μm_eV": 4.27, "onset_above_band_gap_eV": 0.08, "onset_of_direct_absorption_at_10_per_μm_eV": 4.36, "direct_absorption_at_589_nm_per_μm": 0, "efficiency_of_an_ideal_solar_cell_0.5_μm_thick_by_direct_absorption_percent": 0.0}, "ground_state": {"method": "r²SCAN+rVV10", "program": "dft", "energy_above_hull_meV_per_atom": 149, "magnetic_order": "none"}, "notes_on_the_results": {"notes": ["Every transition is moved up by 0.84 eV, which makes the least direct gap 4.27 eV, as in HSE06. The band gap in HSE06 is 4.19 eV, and without phonons nothing is absorbed between the two.", "The transition across r²SCAN+rVV10's least direct gap, at the zone-boundary point k = (0.5, 0, 0), is weak: its Kane energy 2|p|²/m is 0.03 eV, as a mean over polarisations. That is summed over the 2 transitions within about 0.03 eV of the lowest. The first transition at that point whose mean Kane energy is 1 eV or more lies 0.88 eV higher. But absorption is strong just above that gap, so the transition across the least direct gap doesn't describe the edge.", "Some polarisation reaches 1 per μm at 4.27 eV, and at 4.35 eV all of them do, a spread of 0.09 eV. The first polarisation lies at 30° from c and the last at 27° from a, 87° apart.", "Up to 11 eV, the mean ε₂, smoothed by 0.1 eV, has 6 peaks, of which the lowest in energy and the most prominent are 2.0 at 4.7 eV, 3.8 at 5.6 eV, 2.5 at 8.2 eV and 5.3 at 9.8 eV.", "The remaining notes are on the crystal's structure and ground state.", "Its volume ends 5% smaller than in the measured structure from which it began. The calculation leaves out thermal and zero-point expansion."]}, "run_times": {"this_property": ["HSE06 single point with band energies (56 atoms, 10 k-points, bands at 8 k-points): 40 s on 16 vCPUs (Intel Xeon).", "r²SCAN+rVV10 single point with independent-particle optics (56 atoms, 32 k-points, 230 bands, k·p interpolation between the k-points): 26 s on 16 vCPUs (AMD EPYC).", "r²SCAN+rVV10 single point with independent-particle optics (56 atoms, 32 k-points, 1 k-point for the optics, 81 empty bands): 36 s on 16 vCPUs (Intel Xeon).", "Together these used 27 vCPU-minutes."]}}